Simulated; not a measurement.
{"formula": "La(NO3)3", "space_group": "P2_1/c", "property": "point defect", "of": {"defect": "O vacancy", "site_is_one_of": [["O", "4e", 0.0406, 0.2319, 0.5739], ["O", "4e", 0.0641, 0.083, 0.7666], ["O", "4e", 0.1063, 0.5479, 0.8539], ["O", "4e", 0.2247, 0.6949, 0.6034], ["O", "4e", 0.2689, 0.2134, 0.9555], ["O", "4e", 0.3173, 0.5281, 0.1822], ["O", "4e", 0.3412, 0.6763, 0.7845], ["O", "4e", 0.4363, 0.1545, 0.0751], ["O", "4e", 0.4427, 0.2345, 0.3713]]}, "method": {"name": "r²SCAN+rVV10 supercell at one k-point, searched from several starting structures in PBEsol, corrected for its size, and set against HSE06's band edges", "program": "VASP 6.6.1, with our DFT code for the band edges and the permittivity, and pydefect 0.10.1 for the correction", "known_error": "Seven anion vacancies' levels were 0.6 eV from measured ones on average; formation energies were 0.5 eV off for Schottky and Frenkel pairs, nearly all in halides, and a like calculation of neutral oxygen vacancies was 0.8 eV off."}, "notes": ["The remaining notes are on the crystal's structure and ground state.", "The gap in r²SCAN+rVV10 is typically 20 to 30% too narrow, by our tests."], "caution": "Some of these results are doubtful; see the notes after them.", "structure": {"cell": {"a": 10.994, "b": 6.404, "c": 10.081, "beta": 93.79}, "sites": [["La", "4e", 0.2396, 0.1698, 0.2095], ["N", "4e", -0.0017, 0.12, 0.6617], ["N", "4e", 0.2943, 0.7178, 0.1904], ["N", "4e", 0.3869, 0.2105, 0.9672], ["O", "4e", 0.0406, 0.2319, 0.5739], ["O", "4e", 0.0641, 0.083, 0.7666], ["O", "4e", 0.1063, 0.5479, 0.8539], ["O", "4e", 0.2247, 0.6949, 0.6034], ["O", "4e", 0.2689, 0.2134, 0.9555], ["O", "4e", 0.3173, 0.5281, 0.1822], ["O", "4e", 0.3412, 0.6763, 0.7845], ["O", "4e", 0.4363, 0.1545, 0.0751], ["O", "4e", 0.4427, 0.2345, 0.3713]], "relaxed_in": "r²SCAN+rVV10", "starting_structure": "a guess, made by putting other elements into another crystal's structure, and relaxing or resizing it with learned potentials"}, "values": {"stable_charges": null, "transition_levels": null, "formation_energy_with_fermi_level_at_valence_band_top_eV": null, "formation_energy_with_fermi_level_in_mid_gap_eV": null}, "ground_state": {"method": "r²SCAN+rVV10", "program": "our DFT code", "energy_above_hull_meV_per_atom": 0, "magnetic_order": "none"}, "notes_on_the_results": {"notes": ["Charges from +2 to 0 were calculated, in a supercell of 104 atoms whose images lie 11.9 Å apart. There, at one mean-value k-point, away from Γ, VASP relaxed seven defect structures with PBEsol, and then, with r²SCAN+rVV10, the best at each charge that the defect held. A relaxation stops, often at its first step in the second functional, once it is predicted to gain under 4 meV more in the first or 8 meV in the second, and that gain is counted. One that runs out of steps may have up to 50 meV left. The size correction (after Kumagai and Oba) uses a static permittivity of 4.5 to 6.2 by axis. Of the nine sites that O has, only three were calculated.", "The band edges are HSE06's, by our DFT code, 5.3 eV apart. Aligned by the mean electrostatic potential, HSE06's valence-band top lies 0.93 eV below r²SCAN+rVV10's, and its conduction-band bottom 0.57 eV above r²SCAN+rVV10's, whose gap is 3.80 eV with the supercell's settings. Unless it is said below, a deep level stays put while those edges move, so its depth changes by that edge's shift.", "The defect's levels aren't settled, since at a charge of +1 a run didn't finish or didn't settle.", "The study goes on without counting those runs of the defect, so none of the numbers below is settled. That leaves no calculated state at a charge of +1, though one there may be stable. It may lie far lower, so any formation energy below may be far too high, and any charge beyond those that were calculated is a guess. The states that are counted give no level in the gap.", "At a charge of 0, its nearest N (at first 1.26 Å away) moves about 0.25 Å inwards.", "Formation energy, not settled: 1.20 eV with the Fermi level in mid-gap (1.20 eV at the valence-band top and 1.20 eV at the conduction-band bottom), with a chemical potential, counted from the element at 0 K, of −0.15 eV for O, in equilibrium with N₂ gas at 1000 K and 1 bar and solid LaO(NO₃) (structure by analogy). By these energies the crystal can't form from N₂ and O₂ at 1000 K and 1 bar (−1.03 eV for N and −1.10 eV for O), so the growth that needs the least of those gases is taken, whether or not it is the best.", "At a charge of +1 at least one starting structure didn't settle, or rearranged the whole cell, and is left out. It didn't settle on every site, so a lower one may have been missed. No run was made at a negative charge, since the search stops where PBEsol shows no level of the defect's own for more electrons, so such a state isn't ruled out."]}, "run_times": {"this_property": ["Our DFT code, r²SCAN single point, 2 runs (52 atoms): 7 s (18 k-points) and 19 s (60 k-points) on 16 vCPUs (AMD EPYC).", "Our DFT code, r²SCAN single point with band energies, 3 runs (52 atoms): from 13 s (18 k-points, bands at 15 k-points) to 24 s (18 k-points, bands at 45 k-points) on 16 vCPUs (AMD EPYC), summing to 52 s.", "Our DFT code, HSE06 single point with band energies (52 atoms, 12 k-points, bands at 1 k-point): 3.5 min on 32 vCPUs (AMD EPYC).", "Our DFT code, r²SCAN DFPT Γ-point phonons, permittivity and Born charges with their ground state (52 atoms, 18 k-points, further k-points of its own for the field's response): 3.5 min on 16 vCPUs (AMD EPYC).", "pydefect, finite-size charge corrections, 2 runs: 3 s each on 4 vCPUs (AMD EPYC).", "Its runs, timed or not, include those on the perfect crystal, and any on an element, but not those behind its hull of competing phases."]}}